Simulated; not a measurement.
{"material": "amorphous Nb₂₇Te₇₃ oxide", "nominal_atomic_percent": {"Nb": 8.61, "O": 68.1, "Te": 23.29}, "how_its_cells_were_made": "The learned potential PET-MAD-S 1.6 cooled 6 melts of about 98 atoms (starting temperature 3200 to 3600 K) at 70 to 79 K/ps, with its pressure corrected to DFT's, to 45% of their starting temperature, and then to 300 K in a few ps. VASP, in r²SCAN+rVV10 without spin, then relaxed each glass's atoms and volume at 0 K. Springs kept the hot anions from pairing. So fast a quench leaves more disorder than a real glass has, and the composition may really crystallise or unmix.", "cells": 6, "density": {"method": "The volume that VASP's r²SCAN+rVV10 gave after the learned potential's quench.", "known_error": "It was 4% from the measured density (root mean square) in 45 oxide glasses and dense films.", "g_per_cm3": 5.32}, "thermal_conductivity": {"method": "Calculated by the harmonic theory of Allen and Feldman, in r²SCAN+rVV10 without spin, by our plane-wave PAW DFT code. That relaxed each cell's atoms again at its volume, to 0.003 eV/Å, and found its force constants by perturbation theory, at 500 eV and Γ. They were interpolated to 4×4×4 wavevectors, with the long-ranged forces of the Born charges. A mode's diffusivity sums its couplings to the others by the heat flux, and we gave that sum's delta function a Gaussian's standard deviation of 0.94 to 1 meV, which is four spacings of the lower half of the modes. The modes have Bose–Einstein statistics, and the structure is frozen at every temperature. Anharmonicity, the long free paths of sound waves, any electrons' heat and a film's interfaces are left out.", "known_error": "It usually reads low, and it failed its check on films. For about 55 bulk oxide glasses at room temperature, it gave a median 0.8 of the measured value, and 0.65 to 1.1 for eight in ten. About a quarter of those were measured as diffusivities, which we multiplied by our own heat capacities. For 19 oxide and nitride films the median was 0.8 too, but that range was 0.5 to 1.6, and it predicted the changes between one laboratory's films no better than assuming none. In–Zn and In–Ga–Zn oxides read 0.45 to 0.75, and no oxide of Hf or Zr could be checked. Other temperatures are nearly unchecked, and the cold values can be much lower still, as Si₃N₄'s was at 100 K.", "numerical_tests": "In tests on three to fourteen oxide cells each, other k-points, a higher cutoff or HSE06 moved the value at 300 K by under 2%. Twice the atoms moved Al₂O₃'s by 2%, and SiO₂'s by −1 ± 8%. VASP's force constants, with our own sum, agreed within 3% in two cells.", "cautions": ["Some of these results are doubtful; see the notes after them."], "at_300_k_w_per_m_k": 0.578, "its_standard_error_over_the_cells": 0.02, "by_cell_at_300_k_w_per_m_k": {"1": 0.563, "2": 0.589, "3": 0.643, "4": 0.557, "5": 0.528, "6": 0.589}, "thermal_diffusivity_at_300_k_mm2_per_s": 0.275, "by_temperature_w_per_m_k": {"100 K": 0.321, "150 K": 0.42, "200 K": 0.49, "250 K": 0.541, "300 K": 0.578, "400 K": 0.626, "500 K": 0.654, "600 K": 0.67}, "notes_on_the_results": {"cautions": ["In cells 3 and 6, some interpolated modes away from Γ are imaginary, and are left out."]}}, "minimum_thermal_conductivity": {"method": "Cahill and Pohl's formula, for comparison, with the speeds of sound from Voigt's averages of VASP's r²SCAN+rVV10 elastic constants. For those a learned potential proposed how the ions follow a strain.", "known_error": "For about 75 oxides and nitrides, the value at 300 K was a median 1.0 times the measured one, and 0.7 to 1.6 for eight in ten. Such cells' Young's moduli average about a fifth under the measured ones, so the speeds are probably a tenth low.", "longitudinal_and_transverse_speeds_km_per_s": [3.54, 2.06], "at_300_k_w_per_m_k": 0.66, "at_high_temperature_w_per_m_k": 0.69}, "thermodynamics": {"method": "Our harmonic sums over the same r²SCAN+rVV10 modes of our DFT code, at constant volume.", "known_error": "They weren't checked against measurements. They leave out anharmonicity, expansion, the glass transition and the configurational entropy.", "heat_capacity_j_per_g_k": {"100 K": 0.186, "150 K": 0.263, "200 K": 0.321, "250 K": 0.364, "300 K": 0.395, "400 K": 0.436, "500 K": 0.46, "600 K": 0.474}, "vibrational_entropy_at_300_k_j_per_k_and_mole_of_atoms": 22.7, "zero_point_energy_mev_per_atom": 64.5}, "vibrations": {"method": "Our sums over the same harmonic r²SCAN+rVV10 modes and Allen–Feldman diffusivities of our DFT code, with the cells pooled. A participation ratio is 1 where all atoms share a mode's energy equally.", "known_error": "They weren't checked against measurements. In four cells of various glasses, VASP's wavenumbers agreed within about 5 cm⁻¹ (root mean square). So small a cell describes the lowest band poorly, and overstates a localised mode's participation ratio.", "columns": ["per cent of the modes", "their mean diffusivity in mm²/s", "per cent of the conductivity at 300 K", "their mean participation ratio at Γ", "per cent of the infrared intensity at Γ, by the Born charges of every cell"], "by_wavenumber_per_cm": {"0 to 50": [4.0, 0.559, 10.4, 0.26, 0.4], "50 to 100": [10.2, 0.377, 17.8, 0.29, 2.0], "100 to 150": [9.7, 0.294, 13.0, 0.36, 3.2], "150 to 200": [9.7, 0.268, 11.5, 0.41, 5.3], "200 to 250": [8.8, 0.252, 9.5, 0.39, 6.6], "250 to 300": [8.4, 0.248, 8.5, 0.39, 8.3], "300 to 350": [7.2, 0.245, 6.8, 0.36, 7.3], "350 to 400": [6.3, 0.208, 4.8, 0.29, 6.2], "400 to 450": [5.7, 0.185, 3.5, 0.22, 6.9], "450 to 500": [4.5, 0.156, 2.2, 0.17, 5.4], "500 to 550": [3.2, 0.149, 1.4, 0.13, 6.5], "550 to 600": [3.8, 0.193, 1.9, 0.18, 13.3], "600 to 650": [5.0, 0.239, 2.8, 0.21, 12.8], "650 to 700": [3.3, 0.265, 1.8, 0.21, 6.2], "700 to 750": [3.0, 0.306, 1.7, 0.2, 3.6], "750 to 800": [2.9, 0.285, 1.4, 0.17, 3.1], "800 to 850": [2.2, 0.212, 0.7, 0.14, 1.6], "850 to 900": [1.3, 0.066, 0.1, 0.09, 0.7], "900 to 950": [0.7, 0.022, 0.0, 0.04, 0.6], "950 to 1000": [0.1, 0.001, 0.0, 0.02, 0.0]}}, "dielectric_response": {"method": "Perturbation theory in r²SCAN+rVV10 by our DFT code, on a shifted 2×2×2 mesh, with the ions' part from the harmonic modes at Γ. One soft mode can dominate that part in a cell, so these are medians over every cell.", "known_error": "These weren't themselves checked against measurements. In 356 oxide cells both constants were a median 2% above those of a method in VASP, whose static constant erred by about 25% against measured oxides. That one was 1.6 to 1.8 times too high for five of nine films with much La or Zr, and only 0.4 to 0.6 of the four highest measured constants, those of Nb₂O₅, SrTa₂O₆, LaLuO₃ and a bismuth borate.", "electronic_dielectric_constant": 4.72, "static_dielectric_constant": 28.8, "mean_born_charges_e": {"Nb": 6.5, "O": -2.36, "Te": 4.51}}, "run_times": ["r²SCAN+rVV10 relaxation, perturbation theory with a field and Allen–Feldman sums in our DFT code, 6 runs (97 to 104 atoms): 622 to 781 s each on 16 vCPUs (AMD EPYC)."]}